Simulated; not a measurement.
{"title": "Diffusion of Ni through Ti₂AlC, by Al vacancies", "series": ["Guests in Ti₂AlC, on the Al site", "Ni in conducting carbides, on a metal's site"], "method": "Plane-wave PAW DFT in our DFT code, in a neutral periodic cell of the ideal crystal, of fixed size, at 0 K, with no zero-point energy or spin–orbit coupling. The learned potential PET-OMat-S 1.0 proposed starting structures, and gives none of the values. r²SCAN relaxed them with quicker settings: a 2×2×2 k-mesh, a smearing of 0.2 eV, coarser grids, larger cores for a host's late metals, and plane waves that fade out around 390 eV. r²SCAN's energies are single points at those structures, on a 6×6×5 mesh (interpolated from a coarser one) with that cutoff at 510 eV and a search for lower electronic and magnetic states, and are extrapolated from a smearing of 0.1 eV to none. PBEsol, RPBE and optB86b-vdW gave single points on the coarse mesh, with spin only where r²SCAN has moments and with those structures stretched to each one's own lattice, and take r²SCAN's correction for the mesh. ", "search": "The potential found 11 forms and tried 57 paths between them. r²SCAN then made 9 relaxations, screened the saddles that could matter by single points, and made 6 climbing-image elastic bands, from bent starts. No saddle's vibrations were calculated. The search allows one vacancy, within 6.1 Å of the guest, and at most one host atom on a wrong site, so it leaves out clusters of vacancies. This is diffusion through the perfect lattice, while in a real film grain boundaries are often much faster.", "definitions": "The migration barrier is the highest saddle of the lowest path found on which the guest can travel without end, over the defect's lowest form. The pair has to travel as a whole, so the vacancy must also get round the guest, or leave it and come back. A binding energy is positive where the two attract. The activation energies are the highest saddle over the lone guest on its site, with and without the cost of making the vacancy, and hold at low temperature while few guests are paired. But where a vacancy costs less than the binding energy, most guests on these sites are paired in equilibrium, so the one with equilibrium vacancies counts from the pair, and equals the migration barrier. Clusters aren't allowed for. A guest that prefers another sort of site has to pay that difference too. A removed host atom joins its own pure element (hexagonal close-packed Ti; face-centred cubic Al; diamond), so energies for different sites aren't for one equilibrium. A relaxation volume is by how much the defect would swell the crystal at a fixed shape (which the bulk modulus also assumes), and directions are on the conventional cell's three axes.", "known_errors": "Against measurements, the main method's activation energies with equilibrium vacancies, taken at a pure element's chemical potential or midway between the two and not at these records' narrower limits, were 51% off on average (2.25 eV, and at worst 101% too high, for Mo in MoSi₂) for 10 cases in TiC, ZrC, NbC, NiAl, MoSi₂, TiSi₂, CoSi₂ and TiN, and 9 were too high. That misses our mark for the values. The other functionals erred alike. The cell's size and the search's limits explain a part. The rest, which wasn't tested, is probably that real samples are off stoichiometry, and diffuse by clusters of defects or along boundaries. So diffusion in a real film may be many decades faster. The barrier wasn't checked apart from the other terms. In tests, a final mesh 1.6 times as dense moved 9 barriers by 0.01 eV on average (0.4% of their size, and 0.03 eV at most), and 21 vacancies' formation energies by 0.03 eV on average (1.4% of their size, and 0.13 eV at most). Cells of twice the size moved 14 barriers by 0.09 eV on average (3.0% of their size, and 0.39 eV at most), and 12 vacancies' formation energies by 0.07 eV on average (2.3% of their size, and 0.29 eV at most). VASP in our DFT code's place moved 7 barriers by 0.01 eV on average (0.3% of their size, and 0.02 eV at most), and 4 vacancies' formation energies by 0.01 eV on average (0.3% of their size, and 0.02 eV at most). The search can miss a lower path or form. Of 53 routes that a test searched again, twice as hard and with other potentials, 4 ended with a saddle or a resting form over 0.1 eV lower, and 2 with one that much higher, by up to 23% of the barrier. Binding energies are less sure in proportion. The denser mesh moved 7 of them by 0.03 eV on average (9% of their size, and 0.06 eV at most), and the larger cells moved 10 by 0.04 eV (10%, and 0.14 eV at most).", "doubts": ["Some of these results are doubtful; see the notes after them."], "host": {"name": "Ti₂AlC", "structure": "layered MAX phase", "space_group": "P6_3/mmc (194)", "r²SCAN lattice constants, Å": [3.055, 3.055, 13.717], "r²SCAN bulk modulus, GPa": 147, "supercell": "128 sites, at least 12.22 Å from their images", "formation energy, eV per atom": {"r²SCAN": -0.83, "PBEsol": -0.77, "RPBE": -0.74, "optB86b-vdW": -0.77}, "r²SCAN mean Bader charges, e": {"Ti": 1.45, "Al": -0.82, "C": -2.07}}, "values": {"migration barrier, eV": {"r²SCAN": 0.94, "PBEsol": 0.92, "RPBE": 0.84, "optB86b-vdW": 0.84}, "vacancy's formation energy, eV": {"against pure Al": {"r²SCAN": 3.05, "PBEsol": 3.01, "RPBE": 2.76, "optB86b-vdW": 3.0}}, "activation energy with equilibrium vacancies, eV": {"against pure Al": {"r²SCAN": 3.77, "PBEsol": 3.7, "RPBE": 3.44, "optB86b-vdW": 3.66}}, "binding energy of the lowest pair, eV": {"r²SCAN": 0.22, "PBEsol": 0.23, "RPBE": 0.17, "optB86b-vdW": 0.18}, "activation energy at a fixed concentration of vacancies, eV": {"r²SCAN": 0.73, "PBEsol": 0.69, "RPBE": 0.67, "optB86b-vdW": 0.66}, "r²SCAN binding energy of a pair 5.29 Å apart, partly with the quicker settings, eV": 0.1, "the path's highest hop that moves the guest": {"in which": "the guest moves 4.37 Å", "its top over the lowest pair, eV": {"r²SCAN": 0.32, "PBEsol": 0.31, "RPBE": 0.24, "optB86b-vdW": 0.23}}, "directions": "That barrier is for travel within the (0 0 1) plane or any equivalent. No way in all three dimensions was established. A vacancy that goes further than 6.1 Å from the guest wasn't tried, and might open more directions at that barrier.", "agreement": "r²SCAN, PBEsol, RPBE and optB86b-vdW put the migration barrier from 0.84 to 0.94 eV, a spread of 11% of r²SCAN's value."}, "rates": {"about": "Each is log₁₀ of a rate in s⁻¹, as ν exp(−E/kT) with that functional's energy. ν is 4 THz, the frequency in a sine-shaped well of the limiting hop's r²SCAN height, length and mass. That leaves out the entropy and the number of equivalent hops, which can add two or more decades, and an error of 0.1 eV is 0.75 decades at 400 °C.", "one pair's passages over the highest saddle": {"100 °C": {"r²SCAN": -0.2, "PBEsol": 0.1, "RPBE": 1.3, "optB86b-vdW": 1.2}, "400 °C": {"r²SCAN": 5.5, "PBEsol": 5.7, "RPBE": 6.3, "optB86b-vdW": 6.3}, "800 °C": {"r²SCAN": 8.2, "PBEsol": 8.3, "RPBE": 8.7, "optB86b-vdW": 8.6}}}, "the lowest form, in r²SCAN": {"form": "The guest lies off the sites, 0.75 Å from the nearest. Empty sites: Al (0.7 Å from the guest), Al (3.7 Å from the guest).", "guest's nearest atoms' distances, Å": {"Al": [2.48, 2.49, 3.03, 3.12], "Ti": [2.72, 2.72, 2.74, 2.74]}, "guest's Bader charge, e": -1.8, "guest's Bader volume, Å³": 25.0, "guest's moment, μB": 0.0, "relaxation volume, Å³": -4.2, "atoms around the guest (x y z from it, Å)": "Al -0.90 2.31 0.00; Al -2.46 -0.39 0.00; Ti 0.62 1.37 -2.26; Ti 0.62 1.37 2.26; Ti -0.90 -1.26 2.26; Ti -0.90 -1.26 -2.26; Al 2.13 2.15 0.00; Al -0.90 -2.99 0.00; Ti 2.14 -1.23 -2.21; Ti 2.14 -1.23 2.21"}, "the highest saddle, in r²SCAN": {"on a hop in which": "an atom of Al moves 3.29 Å", "that atom's nearest atoms' distances, Å": {"Al": [2.61, 2.95], "Ti": [2.67, 2.68, 2.96, 2.97, 3.14, 3.14]}, "guest's nearest atoms' distances, Å": {"Al": [2.48, 2.49, 3.07, 3.09], "Ti": [2.72, 2.72, 2.74, 2.74]}, "guest's moment, μB": 0.0, "relaxation volume, Å³": -1.5, "atoms around the guest (x y z from it, Å)": "Al 2.46 -0.34 0.00; Al 0.94 2.31 0.00; Ti 0.91 -1.22 2.26; Ti 0.91 -1.22 -2.26; Ti -0.61 1.41 2.26; Ti -0.61 1.41 -2.27; Al -2.11 2.23 0.00; Al 0.93 -2.94 0.00; Ti -2.15 -1.21 2.21; Ti -2.15 -1.21 -2.21"}, "path": {"about": "Energies here are r²SCAN's with the quicker settings, over form A, which is the lowest with the final ones. These hops can be repeated without end, and each round advances the guest by 2.65 Å along [2 1 0] on average.", "forms": {"A": {"energy, eV": 0.0, "form": "The guest lies off the sites, 0.75 Å from the nearest. Empty sites: Al (0.7 Å from the guest), Al (3.7 Å from the guest)."}, "B": {"energy, eV": 0.11, "form": "The guest is on a site of Al, 0.01 Å from its centre. Empty site: Al (5.3 Å from the guest)."}}, "hops": [{"from": "A", "to": "B", "in which": "an atom of Al moves 3.29 Å", "top, eV": 0.95}, {"from": "B", "to": "A", "in which": "an atom of Al moves 3.29 Å", "top, eV": 0.95}, {"from": "A", "to": "A", "in which": "the guest moves 4.37 Å", "top, eV": 0.34}, {"from": "A", "to": "A", "in which": "an atom of Al moves 3.07 Å and the guest moves 1.27 Å", "top, eV": 0.29}]}, "notes_on_the_results": {"doubts": ["The search stopped with hops still untried that might give a lower path."]}, "run_times": ["r²SCAN relaxation of the perfect supercell, in our DFT code (128 atoms): 74 s on 16 vCPUs (AMD EPYC).", "r²SCAN single points at the full cutoff, on the fine mesh with a search for lower electronic states, and on the coarse mesh, in our DFT code, 6 runs (127 to 128 atoms): 568 to 1,598 s each on 32 vCPUs (AMD EPYC, AMD EPYC 9755, Intel Xeon).", "single points in PBEsol, RPBE, optB86b-vdW, in our DFT code, 4 runs (127 to 128 atoms): 221 to 4,990 s each on 8 vCPUs (AMD EPYC, Intel Xeon).", "relaxations of a reference crystal or molecule in each functional, in our DFT code, 10 runs (1 to 8 atoms): 5 to 60 s each on 8 vCPUs (AMD EPYC, Intel Xeon).", "a search for forms and paths with the learned potential PET-OMat-S 1.0, which only proposes structures (127 atoms): 593 s on 8 vCPUs (Intel Xeon).", "a stretch of the search for the lowest path, which is many r²SCAN relaxations and elastic bands, in our DFT code, 8 runs (127 atoms): 2 to 10,716 s each on 16 vCPUs (AMD EPYC, Intel Xeon).", "single points in HSE06, in our DFT code (127 atoms): 224 s on one H100.", "a search for single sites' forms with the learned potential PET-OMat-S 1.0, which only proposes structures, 2 runs (127 to 128 atoms): 84 to 171 s each on 4 vCPUs (AMD EPYC, Intel Xeon).", "r²SCAN relaxations of one site, in our DFT code, 2 runs (127 to 128 atoms): 98 to 305 s each on 8 vCPUs (AMD EPYC, Intel Xeon)."]}